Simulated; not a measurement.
{"formula": "Ba6Te5Se", "space_group": "C2/m", "property": "effective masses", "method": {"name": "r²SCAN+rVV10 without spin–orbit coupling or phonons, as the bare bands' conductivity masses, averaged over each edge's carriers at 300 K", "program": "The DFT code and BoltzTraP2 26.3.1", "known_error": "In our tests against HSE06 with spin–orbit coupling, r²SCAN's mean masses were 8% off for the electrons of 12 semiconductors and 13% off for the holes of nine, which were mostly too light."}, "notes": ["A carrier's mass is the harmonic mean over directions.", "The distance to the next band is the least at one k-point, among the states within 0.1 eV of the edge.", "Spin–orbit coupling on its heavy atoms can change the masses markedly.", "Coordinates of k are in the reciprocal axes of the conventional cell.", "The remaining notes are on the crystal's structure and ground state.", "The gap in r²SCAN+rVV10 is typically 20 to 30% too narrow, by our tests.", "With spin–orbit coupling a gap in r²SCAN+rVV10 is usually too narrow, so it needn't be nearer the real one than the gap without."], "structure": {"cell": {"a": 8.513, "b": 14.741, "c": 8.51, "beta": 109.49}, "sites": [["Ba", "4i", 0.2583, 0, 0.745], ["Ba", "8j", 0.2434, 0.3381, 0.7448], ["Te", "2a", 0, 0, 0], ["Te", "4g", 0, 0.3308, 0], ["Te", "4h", 0, 0.1664, 0.5], ["Se", "2d", 0, 0.5, 0.5]], "relaxed_in": "r²SCAN+rVV10", "starting_structure": "a calculated one from the Alexandria database"}, "values": {"electron_mass_mₑ": 0.39, "electron_masses_by_direction_mₑ": {"along b": 0.4, "across that direction": 0.39}, "electron_density_of_states_mass_mₑ": 0.98, "effective_density_of_conduction_states_at_300_K_per_cm3": 2.4e+19, "conduction_bottom_at": "zone-boundary point k = (0.5, 0.5, −0.5)", "distance_to_the_next_conduction_band_eV": 0.35, "hole_mass_mₑ": 0.69, "hole_masses_by_direction_mₑ": {"at 7° from a": 0.68, "along b": 0.69, "at 7° from the normal to the ab plane": 0.7}, "hole_density_of_states_mass_mₑ": 1.6, "effective_density_of_valence_states_at_300_K_per_cm3": 4.9e+19, "valence_top_at": "Γ", "distance_to_the_next_valence_band_eV": 0.0}, "ground_state": {"method": "r²SCAN+rVV10", "program": "dft", "energy_above_hull_meV_per_atom": 9, "magnetic_order": "none"}, "notes_on_the_results": {"notes": ["Two bands meet at the valence top."]}, "run_times": {"this_property": ["r²SCAN+rVV10 single point with band energies, 6 runs (12 atoms, 3×3×3 k-mesh): from 10 s (bands at 39 k-points) to 38 s (bands at 320 k-points) on 16 vCPUs (AMD EPYC), summing to 2.8 min.", "BoltzTraP2, band interpolation and Boltzmann transport (12 atoms, 8 bands, 790 irreducible k-points): 32 s on 4 vCPUs (AMD EPYC).", "Together these used 47 vCPU-minutes."]}}